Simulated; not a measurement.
{"formula": "TeSeO", "space_group": "P2_1/m", "property": "electric field gradients and quadrupole couplings", "method": {"name": "r²SCAN+rVV10", "program": "dft", "known_error": "In our tests on 74 crystals, 83 quadrupole couplings of various elements lay typically 10% from the measured ones, and within 25% four times in five, though small ones can be far off."}, "notes": ["The gradients are for atoms at rest. Vzz is the tensor's principal value of largest size. A coupling is the size of eQVzz/h, for the isotope's tabulated quadrupole moment Q (Stone, IAEA, INDC(NDS)-0833, 2021).", "Spin–orbit coupling is left out, which can move the gradients at and beside Te. In our tests it moved some heavy elements' by next to nothing, and Bi's in Bi₂Se₃ by over half.", "The remaining notes are on the crystal's structure and ground state.", "The gap in r²SCAN+rVV10 is typically 20 to 30% too narrow, by our tests."], "structure": {"cell": {"a": 4.264, "b": 3.704, "c": 7.868, "beta": 96.28}, "sites": [["Te", "2e", 0.0633, 0.25, 0.3232], ["Se", "2e", 0.2778, 0.25, 0.8499], ["O", "2e", 0.7828, 0.25, 0.4998]], "relaxed_in": "r²SCAN+rVV10", "starting_structure": "a calculated one from the Alexandria database"}, "values": {"sites": {"Te": {"Vzz_1e21_V_per_m2": -31.5, "asymmetry": 0.15}, "Se": {"Vzz_1e21_V_per_m2": -40.3, "asymmetry": 0.26}, "O": {"Vzz_1e21_V_per_m2": 11.1, "asymmetry": 0.45, "Vzz_axis": "towards a neighbouring Te", "isotope": "17O", "quadrupole_coupling_size_MHz": 6.87, "highest_NQR_line_MHz": 1.99}}}, "ground_state": {"method": "r²SCAN+rVV10", "program": "dft", "energy_above_hull_meV_per_atom": 82, "magnetic_order": "none"}, "notes_on_the_results": {"notes": ["By Löwdin's projections, O's p orbital along the axis of Vzz holds 1.45 electrons, and the two across it 1.75 each on average. These counts move charge from anions to cations, so they compare only between sites with like neighbours, and to about 0.03 electron. In our tests such counts followed large changes of a gradient, but not always those of about 10%."]}, "run_times": {"this_property": ["r²SCAN+rVV10 single point with electric field gradients (6 atoms, 320 k-points): 15 s on 4 vCPUs (AMD EPYC).", "r²SCAN+rVV10 single point (6 atoms, 320 k-points): 17 s on 4 vCPUs (AMD EPYC).", "Together these used 2.1 vCPU-minutes."]}}